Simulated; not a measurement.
{"formula": "TbCl2F", "space_group": "C2/c", "property": "band gap under pressure", "method": {"name": "r²SCAN, from cells of slightly less and more volume with the shape and atoms relaxed, at 0 K", "program": "our DFT code", "known_error": "In our tests of r²SCAN on nine mostly stiff crystals without moments, the gap's dE/d ln V was on average 1.0 eV from the measured one and its dE/dP 7 meV per GPa, though a soft crystal's error per GPa can be many times that; none of those tests used our PAW files with 4f in the core."}, "notes": ["With 4f held in the core, the band edges are those of the other electrons, and the real crystal may have a 4f level between them.", "The remaining notes are on the crystal's structure and ground state.", "Tb is calculated as trivalent, with its 4f electrons held in the core, so their moment and levels are left out. Its PAW file is pslibrary's, regenerated with an added f projector that was set by agreement with VASP.", "Tb's filled 4f level can really lie above the anions' bands, and narrow the gap greatly.", "The gap in r²SCAN is usually too narrow, unless a real 4f level lies inside it."], "caution": "Some of these results are doubtful; see the notes after them.", "structure": {"cell": {"a": 8.884, "b": 5.808, "c": 6.827, "beta": 109.79}, "sites": [["Tb", "4e", 0, 0.2316, 0.25], ["Cl", "8f", 0.1896, 0.4732, 0.6059], ["F", "4a", 0, 0, 0]], "relaxed_in": "r²SCAN", "starting_structure": "a calculated one from the Materials Project"}, "values": {"gap_slope_with_pressure_meV_per_GPa": null, "gap_slope_with_log_volume_eV": null, "least_direct_gap_slope_with_log_volume_eV": -0.04, "hydrostatic_bulk_modulus_GPa": 60.1}, "ground_state": {"method": "r²SCAN", "program": "our DFT code", "energy_above_hull_meV_per_atom": 2, "band_gap_eV": 5.4, "magnetic_order_without_4f_moments": "none"}, "notes_on_the_results": {"notes": ["With 2% less and more volume (steps of 0.02 in ln V), and the shape and atoms relaxed, the pressure changes by +1.25 and −1.16 GPa, which is a bulk modulus of 60.1 GPa. Each 1% of volume changes a by 0.09%, b by 0.68% and c by 0.06%, and the angles too.", "The r²SCAN gap changes by −27 meV when squeezed and by +2 meV when stretched. Those make no single slope, as the bottom of the conduction bands moves to another k-point when stretched. The squeezed side alone gives a dE/d ln V of 1.35 eV and the stretched side 0.08, and neither counts as a result.", "The least direct gap changes by −3 meV when squeezed and by −5 meV when stretched, so its dE/d ln V is −0.04 eV and its dE/dP is 0.7 meV per GPa. The two sides differ, so that slope is rough.", "A slope of under 1 eV in the volume is within the method's error, so even its sign is unsure."]}, "run_times": {"this_property": ["Our DFT code, r²SCAN relaxation in a fixed cell, 9 runs (8 atoms, 245 k-points): from 9 s (1 step) to 15 s (4 steps) on 16 vCPUs (AMD EPYC), summing to 1.8 min.", "Our DFT code, r²SCAN single point with band energies, 3 runs (8 atoms): from 10 s (75 k-points, bands at 66 k-points) to 19 s (72 k-points, bands at 83 k-points) on 4 vCPUs (AMD EPYC), summing to 41 s.", "Together these used 32 vCPU-minutes."]}}